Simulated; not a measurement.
{"formula": "C24H26Cr", "space_group": "P-1", "property": "refractive index and optical absorption", "method": {"name": "r²SCAN+rVV10 by independent particles, moved to HSE06's gap, without excitons, local fields, phonons or spin–orbit coupling", "program": "dft", "known_error": "We have no test on magnets, and in our tests on 54 other crystals with direct gaps over 1.2 eV, it missed the refractive index measured below the gap by 3% on average."}, "notes": ["HSE06 can open a false gap in a magnetic chalcogenide, pnictide or intermetallic compound of V, Cr, Fe, Co or Ni that is really a metal, or make a real gap far too wide: in one of our tests three times the measured one.", "The onsets share the error of HSE06's gap. In our tests on 44 magnetic insulators of 3d metals, HSE06 missed the measured gap, mostly an edge of absorption, by 0.7 eV on average, and was usually too wide.", "The remaining notes are on the crystal's structure and ground state.", "Without a U, the gap in r²SCAN+rVV10 of a compound with moments on an open d shell can be several times too narrow.", "r²SCAN+rVV10 can choose the wrong magnetic order, or give one to a crystal that really has none."], "caution": "Some of these results are doubtful; see the notes after them.", "structure": {"cell": {"a": 7.25, "b": 8.342, "c": 8.544, "alpha": 70.46, "beta": 75.21, "gamma": 71.9}, "sites": [["Cr", "1a", 0, 0, 0], ["C", "2i", 0.1692, 0.1329, 0.2448], ["C", "2i", 0.1777, 0.3547, 0.8446], ["C", "2i", 0.1886, 0.4171, 0.671], ["C", "2i", 0.219, 0.0674, 0.0928], ["C", "2i", 0.2258, 0.1725, 0.9198], ["C", "2i", 0.2443, 0.3016, 0.5699], ["C", "2i", 0.2872, 0.8877, 0.0933], ["C", "2i", 0.2853, 0.0537, 0.8156], ["C", "2i", 0.3069, 0.7371, 0.249], ["C", "2i", 0.2921, 0.1209, 0.6403], ["C", "2i", 0.3166, 0.8768, 0.9254], ["C", "2i", 0.3834, 0.7134, 0.8696], ["H", "2i", 0.0714, 0.0637, 0.3469], ["H", "2i", 0.097, 0.2729, 0.2159], ["H", "2i", 0.135, 0.4452, 0.9212], ["H", "2i", 0.1546, 0.5574, 0.6115], ["H", "2i", 0.1635, 0.7285, 0.3283], ["H", "2i", 0.3752, 0.6127, 0.2183], ["H", "2i", 0.2499, 0.3552, 0.4348], ["H", "2i", 0.3023, 0.1131, 0.2941], ["H", "2i", 0.3173, 0.6094, 0.9587], ["H", "2i", 0.3333, 0.0322, 0.562], ["H", "2i", 0.3452, 0.7368, 0.7467], ["H", "2i", 0.3991, 0.7516, 0.3242], ["H", "2i", 0.4566, 0.338, 0.1419]], "relaxed_in": "r²SCAN+rVV10", "starting_structure": "a measured one from the Crystallography Open Database"}, "values": {"refractive_index_at_long_wavelengths": 1.87, "electronic_permittivity": 3.51, "refractive_index_at_589_nm": 1.95, "refractive_index_at_589_nm_by_polarisation": {"at 25° from a": 1.65, "at 37° from b": 1.87, "at 53° from b": 2.31}, "birefringence_at_long_wavelengths": 0.363, "birefringence_at_589_nm": 0.668, "abbe_number": null, "onset_of_direct_absorption_at_1_per_μm_eV": 2.07, "onset_above_band_gap_eV": 0.03, "onset_of_direct_absorption_at_10_per_μm_eV": 2.72, "direct_absorption_at_589_nm_per_μm": 7.7, "efficiency_of_an_ideal_solar_cell_0.5_μm_thick_by_direct_absorption_percent": 11.0}, "ground_state": {"method": "r²SCAN+rVV10", "program": "dft", "energy_above_hull_meV_per_atom": 122, "magnetic_order": "antiferromagnetic"}, "notes_on_the_results": {"notes": ["Every transition is moved up by 1.04 eV, which makes the least direct gap 2.07 eV, as in HSE06. The band gap in HSE06 is 2.04 eV, and without phonons nothing is absorbed between the two.", "The transition across r²SCAN+rVV10's least direct gap is forbidden or nearly so: its Kane energy 2|p|²/m is under 0.01 eV. The first transition at that point whose mean Kane energy is 1 eV or more lies 2.10 eV higher.", "Some polarisation reaches 1 per μm at 2.07 eV, and each has done so by 3.52 eV. But they don't all reach it at once until 4.00 eV.", "Up to 9 eV, the mean ε₂, smoothed by 0.1 eV, has 6 peaks, of which the lowest in energy and the most prominent are 4.0 at 2.8 eV, 2.8 at 4.2 eV, 1.9 at 4.6 eV and 3.8 at 5.9 eV.", "Light of 589 nm lies above the direct gap, so the index there is the real part of a complex one, which we haven't tested and which can change fast with the wavelength. The mean index rises by 0.2309 from 656 to 486 nm, for an Abbe number of 3.9, which doesn't count, since the crystal absorbs at or near those wavelengths.", "Sunlight (AM1.5G) offers 13.8 mA/cm² above the band gap of 2.04 eV, of which a film 500 nm thick on a mirror, with no reflection at its front, absorbs 7.0. With only the radiative loss of a perfect absorber with that gap, a film's efficiency would be 11.0%. That is as uncertain as the absorption near the edge.", "The shift exceeds the gap that it corrects, so the strength of the absorption near the edge is uncertain. Where that absorption is strong, the index is uncertain too, even at long wavelengths. In a magnet one shift for all transitions is crude, and those within an ion's own shell, which colour many such crystals, are missing.", "The remaining notes are on the crystal's structure and ground state.", "The spins lie 7.3 Å or more apart and hardly couple, so they would be paramagnetic at all but the lowest temperatures."]}, "run_times": {"this_property": ["HSE06 single point with band energies, 2 runs (102 atoms, 6 k-points, bands at 7 k-points, spin-polarised): 51 s each on 32 vCPUs (AMD EPYC).", "PBEsol+U single point, 2 runs (102 atoms, 4 k-points, spin-polarised): 7 to 9 s each on 16 vCPUs (Intel Xeon).", "PBEsol+U search for the lowest filling of the orbitals (102 atoms, 4 k-points, spin-polarised, light settings): 11 s on 16 vCPUs (Intel Xeon).", "r²SCAN+rVV10 single point with independent-particle optics (102 atoms, 48 k-points, 377 bands, k·p interpolation between the k-points, spin-polarised): 2.7 min on 16 vCPUs (AMD EPYC).", "r²SCAN+rVV10 single point with independent-particle optics (102 atoms, 48 k-points, 1 k-point for the optics, 130 empty bands, spin-polarised): 2.5 min on 16 vCPUs (Intel Xeon).", "Together these used 2.4 vCPU-hours."]}}